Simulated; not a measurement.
{"step": "Ni(CH2CHCH2)(Cp)* → Ni(CH2CCH2)(Cp)* + H*", "covered_by": "Ni*, 24 in the cell, or 22.9 a nm²", "abbreviations": {"Cp": "cyclopentadienyl, C5H5"}, "face": "δ-Ni₂Si(100)", "about": "Part of a network of reactions for the thermal atomic layer deposition of Ni2Si on itself. The slab was cut from the crystal at rev-vdW-DF2's lattice (a = 5.016, b = 3.715, c = 7.040 Å), and is 6.9 Å thick, with its lowest 44% of atoms held and Ni outermost. In rev-vdW-DF2 it had the lowest surface energy, by only 1 to 3%, of 57 endings of 9 low-index faces that aren't polar, each in its smallest cell, at chemical potentials midway between those of the film's equilibria with its two neighbouring solids. In rev-vdW-DF2's tests of this slab with Cl, CO and an adatom, a finer k-mesh than the energies' moved an energy of adsorption by up to 0.007 eV (0.5%), a wider cell (where the site was the same) by 0.009 eV (0.7%), and more held layers by 0.07 eV (5.0%), where the percentages are of those energies' mean size. The film is taken to be this form of the crystal, though it may grow in another, or be amorphous.", "method": "Plane-wave PAW DFT in our DFT code. rev-vdW-DF2 made the structures and vibrations, from starts that learned potentials proposed, and r²SCAN+rVV10, optB88-vdW and RPBE are single points on those structures. optB88-vdW is close kin to rev-vdW-DF2, so their agreement shows little. RPBE has no dispersion, so it binds large fragments too weakly, to the slab and to each other. A star marks what is adsorbed. Energies are electronic, with no zero-point energy unless they say so. PET-MAD ran with D3 dispersion. The slab is Ni48Si24, with its lowest 32 atoms held, in a cell of 1.05 nm² by 25 Å, with a dipole correction. Its k-mesh is 2×2 shifted for structures and 3×3 for energies, which are extrapolated from a Gaussian smearing of 0.2 eV. Each energy had a search for lower electronic states. rev-vdW-DF2's also tested for a magnet, and the other methods have spin only where it found one. In a bond or a structure the slab's atoms are marked (s) and the layer's (l), and z is from the slab's highest atom under the layer alone. Atoms count as bonded within 1.22 times the sum of their covalent radii plus 0.1 Å, and hollows of different stacking aren't told apart. Wavenumbers are with the slab held still, so by the reduced mass the stretch of a bond to one of its atoms is too low, by up to about half where that atom is much the lighter. The layer is held still too, so the stretch of a heavy atom's bond to one of its light atoms can be several times too low. The layer serves as the surface. Its atoms stay near their places in the lowest arrangement found in which all touch the slab, and none of the slab's moves by over about 1.8 Å. Each energy is taken against that layer alone. Whatever the equation names is added to the whole layer. Whether such a layer would form, or last at a process's temperature, isn't tested here. Each reactant and product is at its lowest found, in a cell of its own with the whole layer.", "the_layer_alone_in_rev-vdW-DF2": {"copies_by_their_bonds": {"Ni to 1 Ni": 8, "Ni to 3 Ni and 2 Si": 4, "Ni to 3 Ni": 4, "Ni to 1 Ni and 1 Si": 4, "Ni to 4 Ni and 1 Si": 4}, "contacts_of_bonding_length_between_copies": {"Ni–Ni": 72}}, "search": "The learned potential PET-MAD began 18 scans and 40 guesses with the bonds half made, and refined the lowest. DFT tried 2 of its lowest paths, and a lower one may exist. Moves between sites are taken to be faster than the step.", "known_errors": ["Against 15 barriers of small molecules on Ru, Rh, Ir and NiAl, derived from measurements (three are those of functionals that match molecular beams, one of them RPBE), the mean absolute error was 0.41 eV (46% of the mean size) in rev-vdW-DF2, 0.50 (55%) in r²SCAN+rVV10, 0.35 (39%) in optB88-vdW and 0.16 (18%) in RPBE. On average rev-vdW-DF2 put the 7 from the gas 0.56 eV (77%) too low, the 5 splittings on the surface 0.29 eV (31%) too low and the 3 recombinations 0.28 eV (22%) too high. In rev-vdW-DF2, 29 differences between them of over 0.2 eV (0.87 on average) were 58% off, and 86% had the right sign. So rev-vdW-DF2 missed our pass mark (0.2 eV and 25%, with differences under 50% off and 85% right in sign). RPBE met it. Trends between faces are barely tested. No measured case had a halogen, a precursor or a large ligand, or was on Mo or a silicide.", "In all 26 whole reactions that were checked against tabulated enthalpies (of metal halides, carbonyls and RuO₄), all four methods put the way from the gaseous precursor to the film too far uphill, by a mean 1.6 to 1.9 eV a molecule (47% to 57% of the mean size). Their spread doesn't show this error, and how it's shared among the steps is unknown.", "That check is of clean faces. Among spectators only two values were checked, water's binding among O on Ru and CO's barrier to burning among O on Rh (with 0.44 of a layer, against the measured 0.5), and the mean absolute error was 0.18 eV (20% of the mean size) in rev-vdW-DF2, 0.33 (37%) in r²SCAN+rVV10, 0.18 (21%) in optB88-vdW and 0.27 (30%) in RPBE. These are too few for a pass.", "A lower arrangement may exist. A fragment that is no step's reactant has seldom had such a start.", "Of 161 random states and tops on covered faces, a search twice as long from another seed found one lower by over 0.1 eV for 29 (18%), by 1.12 eV at most, and only a higher one for 25. It found one for 1 of the 2 that had none.", "In 14 random cases with no spin in the narrower cells, VASP's r²SCAN+rVV10 gave the saddles' heights over their two ends within 0.008 eV of this program's on average (1.0% of their mean size), and 0.04 eV at worst."], "outcome": "The top is a saddle that was converged on DFT's forces, with a negative curvature along its mode. DFT relaxations from its two sides gave the structures before and after it. Those could stop at 0.05 eV/Å, so either may be a shelf and no true minimum.", "top_above_the_reactants_eV": {"covered": {"rev-vdW-DF2": 1.05, "r²SCAN+rVV10": 1.04, "optB88-vdW": 1.11, "RPBE": 1.15, "range": "0.11 eV, 10% of their mean size (0.07 eV without RPBE)"}, "clean": {"rev-vdW-DF2": 1.51, "r²SCAN+rVV10": 1.52, "optB88-vdW": 1.65, "RPBE": 1.68}}, "top_above_the_free_molecule_eV": {"covered": {"rev-vdW-DF2": -2.92, "r²SCAN+rVV10": -3.01, "optB88-vdW": -2.73, "RPBE": -0.5, "range": "2.51 eV, 110% of their mean size (0.28 eV without RPBE)", "signs": "agree"}, "clean": {"rev-vdW-DF2": -1.75, "r²SCAN+rVV10": -2.04, "optB88-vdW": -1.45, "RPBE": 0.39}}, "rise_of_the_top_from_the_clean_face_eV": {"rev-vdW-DF2": -1.17, "r²SCAN+rVV10": -0.96, "optB88-vdW": -1.28, "RPBE": -0.89, "range": "0.39 eV, 36% of their mean size (0.32 eV without RPBE)", "signs": "agree"}, "rates": {"about": "By transition-state theory, at kT/h over the highest in free energy of the top and the two sides, with no tunnelling, diffusion or count of equivalent paths. Where two fragments meet, a constant is per site, and is to be multiplied by both coverages. The adsorbate's atoms vibrate harmonically on a rigid slab, with imaginary modes and those under 50 cm⁻¹ raised to that, which understates the entropy of what is loosely bound. They leave out the layer's own vibrations and the entropy of its arrangements. The products apart have no energy here, so no rise to them is counted.", "°C": [200, 300, 400], "forward": {"rev-vdW-DF2_zero_point_change_to_the_top_eV": -0.14, "rev-vdW-DF2_prefactor_over_the_top_at_300_°C_per_s": "6.0e+12", "log10_rate_constant_per_s": {"rev-vdW-DF2": [3.0, 4.8, 6.0], "r²SCAN+rVV10": [3.1, 4.9, 6.1], "optB88-vdW": [2.4, 4.3, 5.6], "RPBE": [1.9, 3.9, 5.2], "range": [1.2, 1.0, 0.9], "range_without_RPBE": [0.7, 0.6, 0.5]}}, "from_the_gas": {"about": "Of an ideal gas that is trapped at every collision, and then either leaves or takes this step, on 15 sites a nm².", "collisions_per_site_and_s_at_10_Pa": [6300.0, 5700.0, 5300.0], "log10_chance_per_collision": {"rev-vdW-DF2": [0.0, 0.0, 0.0], "r²SCAN+rVV10": [0.0, 0.0, 0.0], "optB88-vdW": [0.0, 0.0, 0.0], "RPBE": [0.0, -0.1, -0.3], "range": [0.0, 0.1, 0.3], "range_without_RPBE": [0.0, 0.0, 0.0]}}}, "in_rev-vdW-DF2": {"apart": {"Ni(CH2CHCH2)(Cp)*": "Ni to 5 Ni; C to 2 Ni (×2); C to 1 Ni (×5)", "H*": "H to 3 Ni"}, "along_the_path": {"before": {"eV_against_the_top_on_the_structures_mesh": -1.05, "parting_C5–H6_Å": 1.1, "bonded": "Ni to 5 Ni; C to 2 Ni (×2); C to 1 Ni (×5)"}, "top": {"eV_against_the_top_on_the_structures_mesh": 0.0, "parting_C5–H6_Å": 1.6, "bonded": "Ni to 5 Ni; C to 1 Ni (×3); C to 2 Ni (×3); H to 1 Ni"}, "after": {"eV_against_the_top_on_the_structures_mesh": -0.61, "parting_C5–H6_Å": 2.89, "bonded": "Ni to 5 Ni; C to 1 Ni (×3); C to 2 Ni (×3); H to 3 Ni"}}, "at_the_top": {"bonds_to_the_slab_Å": {"Ni1–Ni(l)": [2.36, 2.42, 2.42, 2.44, 2.51], "C2–Ni(l)": [2.04], "C5–Ni(l)": [1.89, 1.97], "H6–Ni(l)": [1.55], "C10–Ni(l)": [2.03, 2.27], "C12–Ni(l)": [2.06, 2.23], "C14–Ni(l)": [2.04], "C18–Ni(l)": [2.04]}, "own_bonds_Å": {"C2–C5": 1.4, "Ni1–C7": 1.97, "C5–C7": 1.47, "C10–C12": 1.5, "C12–C14": 1.46, "Ni1–C16": 1.99, "C14–C16": 1.46, "C10–C18": 1.47, "C16–C18": 1.45}, "bader_charge_e": -0.64, "bader_charges_e": {"Ni1": 0.27, "C2": -0.13, "C5": -0.24, "C7": -0.14, "C10": -0.18, "C12": -0.18, "C14": -0.12, "C16": -0.11, "C18": -0.14}, "work_function_eV": {"the_layer_alone": 4.95, "with_it": 4.06}, "moment_of_the_cell_μB": {"the_layer_alone": 10.81, "with_it": 7.07}, "wavenumbers_cm-1": "979i 90 102 104 141 173 182 188 198 219 254 314 335 361 399 453 489 528 554 585 626 661 704 722 737 746 749 837 844 855 890 897 917 918 966 978 1014 1040 1059 1154 1187 1262 1302 1304 1317 1347 1410 1680 2687 2698 2903 2954 2975 3040 3051 3057 3070", "structure_Å": "Ni1 0.00 0.00 3.34; C2 -4.21 -0.29 3.81; H3 -4.98 0.44 3.55; H4 -4.45 -0.96 4.65; C5 -2.86 -0.05 3.52; H6 -2.80 1.46 2.99; C7 -1.67 -0.50 4.26; H8 -1.58 -1.60 4.30; H9 -1.62 -0.05 5.27; C10 2.73 1.83 3.53; H11 3.77 2.20 3.74; C12 1.65 2.87 3.57; H13 1.97 3.94 3.75; C14 0.55 2.32 4.35; H15 -0.19 2.94 4.87; C16 0.91 0.99 4.80; H17 0.53 0.56 5.73; C18 2.23 0.67 4.28; H19 2.89 -0.05 4.76; Ni(l) 0.13 0.21 0.99; Ni(l) 0.61 -1.88 1.94; Ni(l) -1.92 0.64 2.02; Ni(l) -0.21 2.34 2.46; Ni(l) 2.24 -0.07 2.37; Ni(l) -3.65 -1.01 1.99; Ni(l) 3.91 1.65 1.88; Ni(l) 1.34 4.09 1.93"}}, "doubts": ["Some of these results are doubtful; see the notes after them."], "notes_on_the_results": {"doubts": ["Ni(CH2CHCH2)(Cp)* has a moment in r²SCAN+rVV10 that differs from rev-vdW-DF2's by over 2 μB, so that energy may include the slab's own magnetism.", "Ni(CH2CHCH2)(Cp)* has a ring that lies on the surface, and holds its Ni by only one carbon, so it's well on the way to splitting.", "In rev-vdW-DF2 2 of 6 starts of Ni(CH2CHCH2)(Cp)* didn't stay as they were. The lowest of those became Ni(Cp)* + CH2CHCH2*, 0.17 eV above the given state, which may be short-lived.", "Ni(CH2CHCH2)(Cp)* on the clean face has a ring that lies on the slab, and holds its Ni by only one carbon, so it's well on the way to splitting.", "H* has a moment in r²SCAN+rVV10 that differs from rev-vdW-DF2's by over 2 μB, so that energy may include the slab's own magnetism.", "The top has a moment in r²SCAN+rVV10 that differs from rev-vdW-DF2's by over 2 μB, so that energy may include the slab's own magnetism.", "The top had the program's warning on its electronic state: unconfirmed state.", "The layer alone has a moment in r²SCAN+rVV10 that differs from rev-vdW-DF2's by over 2 μB, so that energy may include the slab's own magnetism."]}, "run_times": ["a search for a fragment's layers with the learned potential PET-MAD (97 atoms): 2,556 s on 16 vCPUs (AMD EPYC).", "anneals by molecular dynamics, and relaxations with a learned potential, and not DFT (96 atoms): 114 s on one shared H100.", "relaxations with a learned potential, and not DFT (96 atoms): 1 s on one shared H100.", "rev-vdW-DF2 relaxation of a slab in our DFT code, 5 runs (96 atoms): 242 to 630 s each on 16 vCPUs (AMD EPYC, Intel Xeon).", "rev-vdW-DF2 single point on a slab in our DFT code, with a search for lower electronic states, 3 runs (96 atoms): 377 to 910 s each on 16 vCPUs (AMD EPYC, Intel Xeon).", "a search for a fragment's poses with the learned potential PET-MAD (115 atoms): 1,874 s on 16 vCPUs (AMD EPYC).", "a search for a step's saddles with the learned potential PET-MAD (115 atoms): 1,085 s on 16 vCPUs (AMD EPYC).", "rev-vdW-DF2 search for a saddle and its ends in our DFT code, with the learned potential PET-MAD choosing the steps (115 atoms): 2,102 s on 16 vCPUs (AMD EPYC).", "r²SCAN+rVV10 single point on a slab in our DFT code, with a search for lower electronic states (96 atoms): 1,243 s on 16 vCPUs (Intel Xeon).", "optB88-vdW single point on a slab in our DFT code, with a search for lower electronic states (96 atoms): 943 s on 16 vCPUs (Intel Xeon).", "RPBE single point on a slab in our DFT code, with a search for lower electronic states (96 atoms): 274 s on 16 vCPUs (AMD EPYC).", "rev-vdW-DF2 single point on a slab in our DFT code, with a search for lower electronic states (115 atoms): 776 s on 32 vCPUs (AMD EPYC).", "r²SCAN+rVV10 single point on a slab in our DFT code, with a search for lower electronic states (115 atoms): 540 s on 32 vCPUs (AMD EPYC).", "optB88-vdW single point on a slab in our DFT code, with a search for lower electronic states (115 atoms): 165 s on 32 vCPUs (AMD EPYC).", "RPBE single point on a slab in our DFT code, with a search for lower electronic states (115 atoms): 257 s on 32 vCPUs (AMD EPYC).", "rev-vdW-DF2 force constants of an adsorbate by finite differences in our DFT code, 4 runs (115 atoms): 1,992 to 3,402 s each on 16 vCPUs (Intel Xeon)."]}